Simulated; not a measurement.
{"formula": "Rb3Mn2Cl8", "space_group": "C2/m", "property": "magnetic ground state among collinear orders", "method": {"name": "r²SCAN+U+rVV10 (U = 1.7 eV on Mn)", "program": "dft", "known_error": "On oxides and halides with a U in our tests, it told rightly whether a magnet has a net moment or is an antiferromagnet in 158 of 184, missed measured ordered moments by 0.3 μB on average, and gave an order to 10 of 11 that really have none. Its competing phases and elements may have used any of our builds. Put on one zero, their energies agreed within 0.13 meV per atom in nine of ten, but about one magnetic run in fifty ended in another state."}, "notes": ["The moments are spins alone, and a site's is that within a sphere whose radius is about 0.4 of its atom's shortest bond.", "A label such as Cl3 counts that element's sites, in the structure's order."], "caution": "Some of these results are doubtful; see the notes after them.", "values": {"magnetic_order": "antiferromagnetic", "kind_of_order_is_decided_in_this_method": false, "net_moment_μB_per_formula_unit": 0.0, "site_moments_μB": {"Mn": [4.06, -4.06], "Cl3": [0.05, -0.05]}, "list_of_orders": [{"order": "spins opposed in all of the Mn–Mn pairs at 5.23 Å and none at 5.59 Å", "energy_meV_per_magnetic_atom": 0.0}, {"order": "parallel spins", "energy_meV_per_magnetic_atom": 0}, {"order": "the ground state's order (spins opposed in all of the Mn–Mn pairs at 5.23 Å and all at 5.59 Å)", "energy_meV_per_magnetic_atom": 0.2}, {"order": "spins opposed in none of the Mn–Mn pairs at 5.23 Å and all at 5.59 Å", "energy_meV_per_magnetic_atom": 0.3}]}, "structure": {"cell": {"a": 12.603, "b": 6.747, "c": 9.991, "beta": 114.62}, "sites": [["Rb", "2a", 0, 0, 0], ["Rb", "4i", 0.21, 0, 0.6135], ["Mn", "4i", 0.3996, 0, 0.2138], ["Cl", "4i", 0.2576, 0, 0.3045], ["Cl", "4i", 0.3228, 0, 0.9604], ["Cl", "8j", 0.0199, 0.2371, 0.3143]], "relaxed_in": "r²SCAN+U+rVV10 (U = 1.7 eV on Mn)", "starting_structure": "a calculated one from the Alexandria database"}, "ground_state": {"method": "r²SCAN+U+rVV10", "program": "dft", "energy_above_hull_meV_per_atom": 93}, "notes_on_the_results": {"notes": ["By their coarse meshes of k-points, the list's energies can be several meV off.", "The crystal's relaxation began in space group R-3m with 13 atoms in the primitive cell, and didn't keep that symmetry.", "The magnetic order is undecided, since the lowest states are too close to rank with confidence. One of them has a net moment of 9.0 μB per formula unit, and the values are for another. Spins are opposed in all of the Mn–Mn pairs at 5.20 Å and in all at 5.52 Å. The spins form alternating (001) layers, 3.9 to 5.2 Å apart.", "This is the lowest state found from 11 collinear starts. The list's distances and energies, per Mn, are from rougher runs with fewer k-points, on the structure to which parallel spins first relaxed. With the two compared states relaxed and with the full k-points, this state lies 0.3 meV per Mn below parallel spins. The order that is lowest in the list ends 7.0 meV per Mn above this one. It seems to lack the change of structure that this one has. So that difference may be no coupling of the spins, and the pattern of the opposed spins is in doubt. The list leaves out further states, from +18.2 up.", "Parallel spins gain 6.7 meV per Mn on leaving the crystal's symmetry, under which the electrons share a degenerate level's orbitals equally. That comes from filling some of those orbitals rather than others, together with the distortion, and mostly from the filling if the atoms hardly move. The comparison of the orders allows for it.", "The electrons with a U may settle in several states, and this is the lowest that a search found in this cell.", "The ground state's Fermi level lies about 0.3 eV below a gap of about 4.0 eV, with 1 hole between them for every 13 atoms.", "The crystal comes out as a metal with its U, which suits insulators: a U favours moments, and an order of charges or orbitals that would open a gap can be missed."]}}